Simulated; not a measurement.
{"formula": "Au8Zn2Ga", "space_group": "C2/m", "property": "plasma frequency and Fermi velocity", "method": {"name": "r²SCAN", "program": "The DFT code and BoltzTraP2 26.3.1", "known_error": "In our tests on 28 metals, its plasma frequencies missed the measured ones by 13% in the median and were mostly too high, most of all in the magnets Fe and FeSn, at 1.7 and 2.6 times the measured."}, "notes": ["BoltzTraP2 interpolated the bands from 2430 irreducible k-points. The sums over the Fermi surface are at 300 K, without spin–orbit coupling. The plasma frequency is Drude's, unscreened. All electrons are taken to have one mean free path λ, which isn't calculated. Correlations that make electrons heavier are left out."], "structure": {"cell": {"a": 14.67, "b": 3.988, "c": 6.572, "beta": 103.37}, "sites": [["Au", "4i", 0.0996, 0, 0.4794], ["Au", "4i", 0.1689, 0, 0.9407], ["Au", "4i", 0.3282, 0, 0.7436], ["Au", "4i", 0.4733, 0, 0.253], ["Zn", "4i", 0.2946, 0, 0.3215], ["Ga", "2a", 0, 0, 0]], "relaxed_in": "r²SCAN", "starting_structure": "a calculated one from the Alexandria database"}, "values": {"plasma_frequency_eV": 6.63, "rms_fermi_velocity_1e5_m_per_s": 10.4, "resistivity_times_mean_free_path_1e-16_ohm_m2": 12.3, "lowest_plasma_frequency_eV": 6.1, "highest_plasma_frequency_eV": 6.96, "resistivity_times_mean_free_path_along_best_axis_1e-16_ohm_m2": 11.1, "resistivity_times_mean_free_path_along_worst_axis_1e-16_ohm_m2": 14.2}, "ground_state": {"method": "r²SCAN", "program": "dft", "energy_above_hull_meV_per_atom": 24, "magnetic_order": "none"}, "notes_on_the_results": {"notes": ["The plasma frequency is 6.96 eV along b, 6.79 at 5° from c and 6.10 at 5° from the normal to the bc plane, with a root mean square of 6.63. On their own k-mesh, these sums have 0.26 states per eV and atom at the Fermi level.", "The resistivity times λ is 11.1 × 10⁻¹⁶ Ω m² along b, 12.0 at 8° from c and 14.2 at 8° from the normal to the bc plane, with a harmonic mean of 12.3."]}, "run_times": {"this_property": ["r²SCAN single point with band energies, 9 runs (11 atoms, 240 k-points): from 14 s (bands at 121 k-points) to 39 s (bands at 810 k-points) on 16 vCPUs (AMD EPYC), summing to 3.4 min.", "BoltzTraP2, band interpolation and Boltzmann transport, 4 runs (11 atoms, 6 bands): from 10 s (313 irreducible k-points) to 35 s (2,430 irreducible k-points) on 4 vCPUs (AMD EPYC), summing to 73 s.", "Together these used 59 vCPU-minutes."]}}